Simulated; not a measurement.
{"about": "The threshold displacement energy is the least kinetic energy that one atom of a crystal has to be given for a defect to be left behind. It decides which ions and electrons damage the crystal in plasma etching, ion implantation and electron microscopy, and it depends strongly on the direction of the kick.", "case": "Si, bonded to 3 N and 1 O, in Si2N2O (sinoite structure), kicked in one direction (about 3° off the line of one of its bonds, towards that neighbour, 3° from pointing at a bonded neighbour)", "series": ["Displacing Si, bonded to 3 N and 1 O, in Si2N2O (sinoite structure), as the kick's direction (indexed in axes of about 8.9, 5.5 and 4.8 Å) changes", "Displacing an atom A, bonded to 3 X and 1 Z, in crystals A2X2Z of the sinoite structure, with the kick's direction fixed (about 3° off the line of one of its bonds, towards that neighbour, 3° from pointing at a bonded neighbour), as the crystal changes"], "method": "Born–Oppenheimer molecular dynamics in r²SCAN, in VASP (plane waves to 400 eV, the PAW files Si_GW, N_GW_new, O_GW_new, the Γ point alone, no spin, and Gaussian smearing of 0.1 eV), in a cell of 200 atoms at the lattice constants of r²SCAN. One atom of the relaxed crystal is given the kick, and our own velocity Verlet integrator moves the atoms on VASP's forces. Friction on the half of the atoms that lie farthest from the kick stands in for the rest of the crystal. A trajectory ends once every atom is back on a site of its own element, though not necessarily its first one, or once the damage has stopped changing. What is left is then relaxed, and counts as damage if an atom is still out of place and the cell lies over 0.5 eV above the perfect one. The kick is raised in strides of 20%, or more while no atom gets far, and the first stride that leaves damage is halved. Where an atom first went over 1.8 bonds and came back, at under two thirds of the threshold, the kicks 9.5% on either side are tried too.", "limits": "The nuclei are classical and start at rest, with no thermal or zero-point motion, which would blur the threshold. The electrons stay in their lowest state without spin, so excited states and doping play no part. The cell as a whole is neutral, though a vacancy and an interstitial in it can take opposite charges. Damage counts as lasting if it's still there at the end, however small the barrier to its healing, so much of it may not survive at room temperature. A stronger kick doesn't always leave more damage, and a narrow window of damage can be missed between the kicks that were tried, or below them.", "tests_of_the_method": "The cell's size, the friction and the rules for ending a trajectory were tested without DFT, on 180 thresholds in eight classical models of Si, diamond, SiC, GaN, CdTe, quartz and MgO, against longer runs in cells of about 4,000 atoms with no friction, and with the damage relaxed in both. Of the thresholds for any damage, 60% were the same and 86% within 20%, but 8% differed by over a factor of 1.5, and those for a vacancy and an interstitial did about as well. In the same models a search in steps of 9.5% found a lower window of damage in a tenth of the cases, a median 30% lower. The PAW files' errors at short range are from two free atoms' energy in r²SCAN, in VASP at 400 eV, less that with all electrons, in PySCF. Of 24 relaxed vacancy–interstitial pairs that were drawn at random (in Al2O3, AlN, GaAs, Ge, MgO, Si3N4, SiC, SiGe, SiO2), and run for 0.5 ps at about 250 K, 24 lasted. ", "lab_check": "In oxides this method missed its check against measurements. It sets r²SCAN's least threshold for a vacancy and an interstitial, over 10 to 16 directions, against one study's least threshold for each atom, as measured by irradiation with electrons: Al in Al2O3, 16.4 against 18 eV (−9%, Radiation Effects 74, 181 (1983)); O in Al2O3, 21.6 against 76 eV (−72%, Radiation Effects 74, 181 (1983)); O in MgO, 19.7 against 49 eV (−60%, J. Chem. Phys. 90, 807 (1989)). Other measurements for O in Al2O3 run from 40 to 90 eV. The median error is 60%, against a pass mark of 25%. Of the 3 pairs whose measured values differ by a factor of 1.5 or more, 3 are in the right order, against a mark of 80%, and the error in their log ratios is 81% of those ratios' size, against a mark of 50%. That is 3 of the 6 atoms that were planned, and the rest were left out for their cost and their little use in chips. Our damage may be among any element and has to last only a picosecond or less, whereas a measurement is put down to one element, and sees only defects that last far longer. The cause of the miss isn't known. These lowest pairs were each run for 0.5 ps at about 280 K and at 890 K. That of O in Al2O3 healed in one of its two runs, but the next lowest, at 23.7 eV, lasted, as did the other two.", "crystal_in_r²SCAN": {"name": "Si2N2O (sinoite structure)", "axes_in_which_directions_are_indexed_Å": {"a": [8.882, 0.0, 0.0], "b": [0.0, 5.493, 0.0], "c": [0.0, 0.0, 4.853]}, "volume_per_atom_Å³": 11.84, "masses_Da": {"Si": 28.08, "N": 14.01, "O": 16.0}, "shortest_distance_between_the_supercell's_images_Å": 14.3, "the_struck_atom's_bonds_Å": {"O": [1.63], "N": [1.72, 1.72, 1.73]}, "the_struck_atom's_Bader_charge": 3.12, "mean_Bader_charges": {"Si": 3.12, "N": -2.3, "O": -1.63}}, "direction": {"name": "about 3° off the line of one of its bonds, towards that neighbour, 3° from pointing at a bonded neighbour", "unit_vector": [-0.972, -0.205, -0.114], "atoms_near_its_line": [{"element": "O", "ahead_Å": 1.63, "aside_Å": 0.07}, {"element": "Si", "ahead_Å": 3.05, "aside_Å": 0.74}, {"element": "N", "ahead_Å": 4.3, "aside_Å": 0.45}]}, "threshold_displacement_energy_in_r²SCAN": {"for_any_lasting_damage": {"eV": 31.1, "between_eV": [29.7, 32.6]}, "for_a_vacancy_and_an_interstitial": {"eV": 31.1, "between_eV": [29.7, 32.6]}, "about": "Each is the middle of the two kicks that it lies between. The second needs an empty site: one that is left over when as many sites as possible are each given an atom of their own, within 0.8 of their shortest bond, or 0.65 for an atom of another element that has a nearer site. In this open network, an atom with up to four neighbours also fills its first site while it keeps half of them, and has no bond to its own element. And a left-over site with up to four neighbours counts as empty only if the changes in all the atoms' coordination numbers, taken without sign and with 2 more for each bond between anions, add up to more than its own number of neighbours. Otherwise the network is taken to have only switched bonds. The second is usually sought up to three times the first, or 153 eV. The first also counts switched bonds and swapped atoms, if they cost over 0.5 eV. Either counts damage among any of the crystal's elements, and not only the struck one."}, "kicks_tried_in_r²SCAN": [{"kick_eV": 11.9, "outcome": "no damage: the crystal healed", "farthest_move_of_the_struck_atom_Å": 0.57, "most_kinetic_energy_of_another_atom_eV": 5.7, "fs": 116, "steps": 52, "drift_in_energy_as_percent_of_the_kick": 2.2}, {"kick_eV": 14.3, "outcome": "no damage: the crystal healed", "farthest_move_of_the_struck_atom_Å": 0.61, "most_kinetic_energy_of_another_atom_eV": 7.0, "fs": 127, "steps": 63, "drift_in_energy_as_percent_of_the_kick": 1.7}, {"kick_eV": 17.2, "outcome": "no damage: the crystal healed", "farthest_move_of_the_struck_atom_Å": 0.65, "most_kinetic_energy_of_another_atom_eV": 8.8, "fs": 137, "steps": 71, "drift_in_energy_as_percent_of_the_kick": 1.1}, {"kick_eV": 20.6, "outcome": "no damage: the crystal healed", "farthest_move_of_the_struck_atom_Å": 0.7, "most_kinetic_energy_of_another_atom_eV": 10.9, "fs": 150, "steps": 82, "drift_in_energy_as_percent_of_the_kick": 1.1}, {"kick_eV": 24.8, "outcome": "no damage: the crystal healed", "farthest_move_of_the_struck_atom_Å": 1.01, "most_kinetic_energy_of_another_atom_eV": 13.5, "fs": 214, "steps": 94, "drift_in_energy_as_percent_of_the_kick": 0.8}, {"kick_eV": 29.7, "outcome": "no damage: the crystal healed", "farthest_move_of_the_struck_atom_Å": 1.02, "most_kinetic_energy_of_another_atom_eV": 16.7, "fs": 223, "steps": 109, "drift_in_energy_as_percent_of_the_kick": 0.3}, {"kick_eV": 32.6, "outcome": "damage (empty sites: 1 O; atoms between sites or sharing one: 1 O)", "farthest_move_of_the_struck_atom_Å": 1.0, "most_kinetic_energy_of_another_atom_eV": 18.4, "stored_energy_eV": 7.38, "fs": 465, "steps": 172, "drift_in_energy_as_percent_of_the_kick": 0.5}, {"kick_eV": 35.7, "outcome": "damage (empty sites: 1 O; atoms between sites or sharing one: 1 N and 1 O; atoms on another element's site: 1 O)", "farthest_move_of_the_struck_atom_Å": 1.07, "most_kinetic_energy_of_another_atom_eV": 20.6, "stored_energy_eV": 8.16, "fs": 401, "steps": 172, "drift_in_energy_as_percent_of_the_kick": 0.2}], "course_of_the_weakest_damaging_kick_in_r²SCAN": {"kick_eV": 32.6, "columns": ["fs", "the struck atom's distance from its site, Å", "its kinetic energy, eV", "the cell's potential energy, eV"], "rows": [[3.76, 0.53, 18.63, 11.8], [5.34, 0.67, 7.23, 14.73], [7.78, 0.78, 1.12, 11.74], [10.8, 0.83, 0.24, 12.57], [16.1, 0.85, 0.08, 12.54], [24.28, 0.76, 0.48, 15.41], [37.39, 0.47, 0.93, 22.46], [56.9, 0.09, 0.3, 23.5], [82.0, 0.45, 0.8, 22.39], [123.86, 1.0, 0.04, 20.95], [184.96, 0.67, 0.08, 17.97], [276.7, 0.35, 0.01, 15.62], [415.71, 0.32, 0.04, 11.76]], "highest_potential_energy": {"eV": 25.22, "as_percent_of_the_kick": 77, "fs": 62.4, "the_struck_atom's_distance_from_its_site_Å": 0.07}, "most_kinetic_energy_of_another_atom": {"element": "O", "eV": 18.39, "fs": 7.0}, "closest_approaches_Å": {"N–N": 2.5, "N–O": 1.32, "N–Si": 1.46, "O–O": 2.22, "O–Si": 1.12, "Si–Si": 2.27}, "error_of_the_PAW_files_for_two_free_atoms_that_close_as_percent_of_the_kick": {"N–O": 0.1, "N–Si": 0.1, "O–Si": -0.9}}, "what_it_leaves_in_r²SCAN": {"kick_eV": 32.6, "the_struck_atom_ends": "on its own site, 0.3 Å from its start", "empty_sites": [{"element": "O", "from_the_struck_atom's_site_Å": 1.63}], "atoms_out_of_place": 1, "those_atoms": [{"atom": "another O (number 98)", "moved_Å": 6.4, "nearest_site": "N", "from_that_site_Å": 1.16, "from_the_nearest_empty_site_or_its_periodic_image_Å": 6.4, "neighbours_Å": [["N", 1.44], ["Si", 1.64]]}], "atoms_that_took_a_like_atom's_site": 0, "stored_energy_eV": 7.38, "stored_as_percent_of_the_kick": 23}, "energies_by_method": {"about": "Single points in VASP, without spin, on the r²SCAN structures from the kick of 32.6 eV, each less the perfect cell's energy in the same method. They show how far the methods agree on the energies behind the threshold, and aren't thresholds themselves.", "potential_energy_of_its_highest_frame": {"r²SCAN": {"eV": 25.22}, "PBEsol": {"eV": 23.33, "percent_over_r²SCAN": -7.5}, "RPBE": {"eV": 23.55, "percent_over_r²SCAN": -6.6}, "HSE06": {"eV": 25.67, "percent_over_r²SCAN": 1.8}, "with_other_settings": {"r²SCAN on four k-points": {"eV": 25.22, "percent_over_r²SCAN": 0.0}}, "the_methods_agree_on_its_sign": true}, "energy_stored_in_the_relaxed_damage": {"r²SCAN": {"eV": 7.38}, "PBEsol": {"eV": 6.72, "percent_over_r²SCAN": -9.0}, "RPBE": {"eV": 6.71, "percent_over_r²SCAN": -9.2}, "HSE06": {"eV": 7.29, "percent_over_r²SCAN": -1.2}, "with_other_settings": {"r²SCAN on four k-points": {"eV": 7.39, "percent_over_r²SCAN": 0.1}}, "the_methods_agree_on_its_sign": true}, "spin": "In r²SCAN, a start from parallel moments on the atoms around the damage finds no lower state with spin."}, "projectiles_from_r²SCAN's_threshold_for_any_damage": {"about": "The least energy with which each could hand a free atom of this element 31.1 eV, in one head-on collision. These aren't a real ion's thresholds: it loses energy on its way in and pushes on several atoms at once, but in a compound can hand on more by way of another element's atom.", "ions_eV": {"H": 232.0, "He": 71.2, "B": 38.7, "F": 32.3, "Ar": 32.1, "As": 39.2, "Xe": 53.6}, "electron_keV": 306.0}, "structures": {"about": "Lengths are in Å, positions are Cartesian, and atoms are counted from 0.", "primitive_cell": {"symbols": ["Si", "Si", "Si", "Si", "N", "N", "N", "N", "O", "O"], "cell": [[4.4412, -2.7465, 0.0], [4.4412, 2.7465, 0.0], [0.0, 0.0, 4.8528]], "positions": [[1.5688, -0.8306, 0.0012], [7.3137, 0.8306, 2.4276], [7.3137, -0.8306, 0.0012], [1.5688, 0.8306, 2.4276], [1.9322, -0.6825, 1.6759], [6.9502, 0.6825, 4.1023], [6.9502, -0.6825, 1.6759], [1.9322, 0.6825, 4.1023], [4.4412, 1.5741, 4.5989], [4.4412, -1.5741, 2.1725]]}, "struck_atom_of_the_primitive_cell": 0, "supercell_in_primitive_vectors": [[2, 0, 2], [-2, -1, 1], [2, -2, -2]], "struck_atom_of_the_supercell": {"number": 0, "starts_at": [-7.313, -0.829, 4.854]}, "supercell_after_the_kick_of_32.6_eV": {"symbols": ["Si", "Si", "Si", "Si", "N", "N", "N", "N", "O", "O", "Si", "Si", "Si", "Si", "N", "N", "N", "N", "O", "O", "Si", "Si", "Si", "Si", "N", "N", "N", "N", "O", "O", "Si", "Si", "Si", "Si", "N", "N", "N", "N", "O", "O", "Si", "Si", "Si", "Si", "N", "N", "N", "N", "O", "O", "Si", "Si", "Si", "Si", "N", "N", "N", "N", "O", "O", "Si", "Si", "Si", "Si", "N", "N", "N", "N", "O", "O", "Si", "Si", "Si", "Si", "N", "N", "N", "N", "O", "O", "Si", "Si", "Si", "Si", "N", "N", "N", "N", "O", "O", "Si", "Si", "Si", "Si", "N", "N", "N", "N", "O", "O", "Si", "Si", "Si", "Si", "N", "N", "N", "N", "O", "O", "Si", "Si", "Si", "Si", "N", "N", "N", "N", "O", "O", "Si", "Si", "Si", "Si", "N", "N", "N", "N", "O", "O", "Si", "Si", "Si", "Si", "N", "N", "N", "N", "O", "O", "Si", "Si", "Si", "Si", "N", "N", "N", "N", "O", "O", "Si", "Si", "Si", "Si", "N", "N", "N", "N", "O", "O", "Si", "Si", "Si", "Si", "N", "N", "N", "N", "O", "O", "Si", "Si", "Si", "Si", "N", "N", "N", "N", "O", "O", "Si", "Si", "Si", "Si", "N", "N", "N", "N", "O", "O", "Si", "Si", "Si", "Si", "N", "N", "N", "N", "O", "O"], "cell": [[8.8825, -5.4931, 9.7056], [-13.3237, 2.7465, 4.8528], [0.0, -10.9861, -9.7056]], "positions": [[-7.58, -0.82, 4.87], [-1.57, 0.83, 7.27], [-1.58, -0.82, 4.85], [-7.31, 0.84, 7.3], [-7.05, -0.69, 6.53], [-1.87, 0.69, 8.95], [-1.96, -0.68, 6.53], [-6.91, 0.69, 8.97], [-4.37, 1.51, 9.45], [-4.49, -1.56, 6.99], [-7.21, -6.43, 0.05], [-1.55, -4.62, 2.42], [-1.53, -6.29, -0.01], [-7.29, -4.68, 2.44], [-6.84, -6.16, 1.7], [-1.97, -4.79, 4.09], [-1.87, -6.15, 1.67], [-6.96, -4.83, 4.12], [-4.5, -3.8, 4.58], [-4.39, -7.06, 2.17], [-2.9, -3.57, 0.0], [2.89, -1.91, 2.44], [3.14, -3.56, 0.01], [-2.91, -1.9, 2.43], [-2.53, -3.41, 1.67], [2.49, -2.09, 4.1], [2.6, -3.44, 1.67], [-2.5, -2.05, 4.1], [0.0, -1.13, 4.6], [0.03, -4.26, 2.2], [-2.91, -3.55, 4.85], [2.89, -1.94, 7.29], [2.89, -3.59, 4.85], [-2.92, -1.9, 7.27], [-2.54, -3.41, 6.52], [2.52, -2.09, 8.96], [2.54, -3.46, 6.53], [-2.56, -2.03, 8.95], [-0.01, -1.25, 9.45], [0.01, -4.31, 7.01], [-2.89, -3.56, 9.7], [2.88, -1.94, 12.14], [2.89, -3.61, 9.71], [-2.87, -1.91, 12.13], [-2.52, -3.43, 11.38], [2.51, -2.09, 13.82], [2.54, -3.46, 11.39], [-2.51, -2.08, 13.8], [0.0, -1.19, 14.28], [0.0, -4.26, 11.83], [1.6, -0.85, 0.01], [7.36, 0.82, 2.42], [7.29, -0.87, 0.0], [1.61, 0.84, 2.45], [1.95, -0.68, 1.68], [7.12, 0.67, 4.11], [6.98, -0.71, 1.68], [2.05, 0.65, 4.12], [4.67, 1.02, 4.91], [4.45, -1.5, 2.22], [-2.9, -9.08, -4.85], [2.89, -7.46, -2.45], [3.16, -9.4, -4.67], [-2.85, -7.4, -2.43], [-2.51, -8.92, -3.17], [2.5, -7.59, -0.77], [2.56, -9.03, -3.11], [-2.47, -7.55, -0.75], [0.05, -6.55, -0.31], [0.0, -9.84, -2.72], [-2.82, -9.07, -0.01], [2.85, -7.43, 2.43], [2.86, -9.1, -0.01], [-2.82, -7.39, 2.4], [-2.46, -8.91, 1.66], [2.47, -7.59, 4.1], [2.52, -8.95, 1.68], [-2.49, -7.53, 4.07], [-0.01, -6.62, 4.59], [0.02, -9.82, 2.18], [-2.89, -9.04, 4.8], [2.86, -7.44, 7.28], [2.85, -9.09, 4.87], [-2.92, -7.36, 7.26], [-2.56, -8.86, 6.46], [2.47, -7.59, 8.96], [2.49, -8.96, 6.55], [-2.61, -7.44, 8.95], [-0.03, -6.67, 9.39], [-0.03, -9.79, 6.99], [1.49, -6.21, -4.86], [7.24, -4.66, -2.4], [7.28, -6.36, -4.84], [1.66, -4.66, -2.41], [1.97, -6.18, -3.21], [6.73, -4.81, -0.75], [6.93, -6.17, -3.17], [2.17, -4.82, -0.76], [3.54, -7.89, -5.2], [4.46, -7.12, -2.66], [1.64, -6.31, -0.02], [7.27, -4.65, 2.41], [7.24, -6.3, 0.01], [1.61, -4.65, 2.41], [1.93, -6.18, 1.67], [6.95, -4.81, 4.1], [6.91, -6.18, 1.68], [1.96, -4.83, 4.09], [4.46, -3.9, 4.59], [4.42, -7.05, 2.2], [1.56, -6.33, 4.85], [7.32, -4.66, 7.28], [7.31, -6.32, 4.85], [1.57, -4.68, 7.28], [1.93, -6.2, 6.53], [6.98, -4.81, 8.96], [6.94, -6.17, 6.53], [1.93, -4.83, 8.95], [4.46, -3.96, 9.44], [4.43, -7.12, 7.02], [1.54, -6.34, 9.69], [7.33, -4.66, 12.15], [7.33, -6.33, 9.71], [1.55, -4.66, 12.12], [1.87, -6.18, 11.37], [6.94, -4.8, 13.81], [6.94, -6.17, 11.38], [1.84, -4.82, 13.82], [4.42, -3.97, 14.29], [4.39, -7.05, 11.97], [6.03, -3.57, 4.86], [11.78, -1.92, 7.27], [11.76, -3.59, 4.85], [6.03, -1.91, 7.28], [6.38, -3.43, 6.54], [11.39, -2.06, 8.94], [11.4, -3.43, 6.52], [6.37, -2.07, 8.96], [8.88, -1.18, 9.39], [8.89, -4.31, 7.02], [1.57, -11.84, -4.85], [7.37, -10.17, -2.4], [7.39, -11.84, -4.84], [1.55, -10.21, -2.39], [1.94, -11.71, -3.17], [6.97, -10.31, -0.74], [7.0, -11.68, -3.17], [1.89, -10.34, -0.71], [4.43, -9.46, -0.28], [4.46, -12.56, -2.67], [1.56, -11.87, 0.02], [7.28, -10.15, 2.42], [7.32, -11.83, 0.0], [1.58, -10.18, 2.43], [1.92, -11.71, 1.69], [6.91, -10.3, 4.09], [6.96, -11.68, 1.68], [1.95, -10.34, 4.11], [4.43, -9.39, 4.64], [4.44, -12.55, 2.17], [1.57, -11.85, 4.86], [7.36, -10.14, 7.29], [7.27, -11.8, 4.85], [1.53, -10.19, 7.3], [1.91, -11.71, 6.54], [6.94, -10.28, 8.95], [6.97, -11.65, 6.54], [1.9, -10.38, 8.98], [4.41, -9.42, 9.45], [4.47, -12.54, 6.97], [5.99, -9.09, 0.0], [11.75, -7.37, 2.41], [11.74, -9.04, -0.01], [5.98, -7.41, 2.43], [6.32, -8.93, 1.68], [11.41, -7.5, 4.09], [11.37, -8.89, 1.67], [6.36, -7.55, 4.1], [8.87, -6.68, 4.59], [8.84, -9.76, 2.15], [6.0, -9.06, 4.86], [11.77, -7.39, 7.27], [11.74, -9.02, 4.83], [6.02, -7.41, 7.28], [6.43, -8.91, 6.53], [11.48, -7.56, 8.96], [11.43, -8.9, 6.52], [6.36, -7.55, 8.96], [8.9, -6.7, 9.46], [8.95, -9.83, 7.12], [6.02, -14.58, 0.0], [11.71, -12.85, 2.31], [11.75, -14.57, -0.02], [6.01, -12.91, 2.43], [6.39, -14.42, 1.68], [11.2, -12.88, 3.93], [11.39, -14.4, 1.64], [6.34, -13.05, 4.11], [8.83, -12.1, 4.58], [8.91, -15.32, 2.25]]}}, "run_times": ["r²SCAN relaxation of the crystal's own cell in VASP (10 atoms): 422 s on 16 vCPUs (Intel Xeon).", "r²SCAN relaxation in VASP (200 atoms): 617 s on 32 vCPUs (Intel Xeon).", "a leg of a r²SCAN trajectory in VASP, 23 runs (200 atoms): 1,555 to 4,429 s each on 32 vCPUs (AMD EPYC, Intel Xeon).", "r²SCAN relaxation after a trajectory, in VASP, 2 runs (200 atoms): 1,043 to 1,398 s each on 32 vCPUs (AMD EPYC).", "single points in VASP (r²SCAN, PBEsol, RPBE), 3 runs (200 atoms): 325 to 522 s each on 32 vCPUs (AMD EPYC, Intel Xeon).", "single point in VASP (r²SCAN), 4 runs (200 atoms): 506 to 1,371 s each on 32 vCPUs (AMD EPYC, Intel Xeon).", "single points in VASP (r²SCAN, HSE06), 3 runs (200 atoms): 1,570 to 1,643 s each on 32 vCPUs (AMD EPYC).", "r²SCAN single point in VASP, with Bader's charges by critic2 (200 atoms): 233 s on 32 vCPUs (AMD EPYC)."]}